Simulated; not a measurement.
{"formula": "Mg3Zr", "space_group": "P4/nmm", "property": "Bader charges", "method": {"name": "r²SCAN, with Bader's analysis of the density", "program": "our DFT code", "known_error": "In our tests on over 100 crystals, our DFT code's and VASP's mean charges of an element differed by 0.01 e in the median, and by about 0.3 e at most, in perchlorates, where our DFT code's match a calculation with all the electrons."}, "notes": ["Sites are numbered by element in the order of the structure's list, and are given only where an element's atoms differ by 0.05 e or more.", "A Bader charge is not an oxidation state: in a salt it's usually smaller, and in an alloy it also counts how the atoms share the space.", "Our own script averages the atoms' charges, and gives any maximum of the density on a bond between two like atoms of a non-metal or metalloid to those atoms.", "Electrons between the atoms, as in an electride, count as an atom's unless the density has a maximum there."], "caution": "The crystal's structure or ground state is in some doubt; see the notes after the results.", "values": {"mean_charges_e": {"Mg": 0.09, "Zr": -0.27}, "charges_of_unlike_sites_e": {"Mg1": -0.11, "Mg2": 0.58, "Mg3": -0.2}, "mean_basin_volumes_Å3": {"Mg": 21.4, "Zr": 26.9}}, "structure": {"origin_choice": 2, "cell": {"a": 3.094, "c": 19.024}, "sites": [["Mg", "2c", 0.25, 0.25, 0.0618], ["Mg", "2c", 0.25, 0.25, 0.3097], ["Mg", "2c", 0.25, 0.25, 0.8145], ["Zr", "2c", 0.25, 0.25, 0.5593]], "relaxed_in": "r²SCAN", "starting_structure": "a calculated one from the Alexandria database"}, "ground_state": {"method": "r²SCAN", "program": "our DFT code", "energy_above_hull_meV_per_atom": 13, "magnetic_order": "none"}, "notes_on_the_results": {"notes": ["The remaining notes are on the crystal's structure and ground state.", "Learned potentials relaxed some other structures of this formula and put them higher, and DFT didn't calculate them, so one may still be lower."]}, "run_times": {"this_property": ["Our DFT code, r²SCAN single point with Bader charges (8 atoms, 484 k-points): 14 s on 4 vCPUs (AMD EPYC)."]}}